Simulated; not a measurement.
{"formula": "Y6Al7", "space_group": "R-3m", "property": "magnetic ground state among collinear orders", "method": {"name": "r²SCAN", "program": "dft", "known_error": "On metals with no moment on V to Ni or in an f shell in our tests, it told rightly whether a magnet has a net moment or is an antiferromagnet in 4 of 7, gave moments to 7 of 18 that have no magnetic order, and made weak magnets' moments several times too large. Its competing phases and elements may have used any of our builds. Put on one zero, their energies agreed within 0.13 meV per atom in nine of ten, but about one magnetic run in fifty ended in another state."}, "notes": ["The moments are spins alone, and a site's is that within a sphere whose radius is about 0.4 of its atom's shortest bond.", "A label such as Y1 counts that element's sites, in the structure's order."], "caution": "Some of these results are doubtful; see the notes after them.", "values": {"magnetic_order": "ferromagnetic", "kind_of_order_is_decided_in_this_method": false, "net_moment_μB_per_formula_unit": 1.23, "magnetisation_T": 0.049, "site_moments_μB": {"Y1": 0.13, "Y3": 0.13}, "spin_polarisation_at_fermi_level_percent": -18, "list_of_orders": [{"order": "parallel spins", "energy_meV_per_magnetic_atom": 0}, {"order": "no moments", "energy_meV_per_magnetic_atom": 11.1}]}, "structure": {"cell": {"a": 5.68, "c": 31.392}, "sites": [["Y", "6c", 0, 0, 0.1647], ["Y", "6c", 0, 0, 0.351], ["Y", "6c", 0, 0, 0.4491], ["Al", "3a", 0, 0, 0], ["Al", "18h", 0.1643, 0.8357, 0.7384]], "relaxed_in": "r²SCAN", "starting_structure": "a calculated one from the Alexandria database"}, "ground_state": {"method": "r²SCAN", "program": "dft", "energy_above_hull_meV_per_atom": 67}, "notes_on_the_results": {"notes": ["By their coarse meshes of k-points, the list's energies can be several meV off.", "The polarisation is averaged over about 0.1 eV, and is negative since it favours the minority spin.", "The magnetic order is undecided, since a rougher run with opposed spins, which are slight within the atomic spheres, ended near or below parallel spins and wasn't followed up. The values are for the lowest of the other states. DFT often gives a metal weak moments that the real one lacks, so this one's may not be real.", "No state is clearly lower than this one, of those found from seven collinear starts. The list's distances and energies, per magnetic atom, are from rougher runs with fewer k-points, on the structure relaxed from parallel spins. With the full k-points, and relaxed only where that promised a gain, the best other state lies 9.8 meV per magnetic atom higher. One rougher run, whose opposed spins are slight within the atomic spheres, ended 0.6 meV per magnetic atom above parallel spins, and isn't counted among the other states. So parallel spins may lead by less or not at all. The atoms that count as magnetic here are 2/3 of the Y."]}}